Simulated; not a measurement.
{"material": "La₂Ni₃ on CdSe(10-10)", "family": "metallic compounds on III–V and II–VI semiconductors", "design": {"semiconductor": "CdSe", "face": "(10-10)", "contact": "La2Ni3"}, "name": "La₂Ni₃ on CdSe(10-10)", "semiconductor": "CdSe", "semiconductor_face": "(10-10)", "contact": "La2Ni3", "contact_structure": "relaxed from COD 1540869", "contact_space_group": "Cmce", "spin": "none, so any magnetic order is left out", "terminating_element": null, "segregated_element": null, "method": "Periodic cells of alternating semiconductor and contact, each with two interfaces and its own orientation of the contact, which takes the strain. The learned potential PET-MAD chose each cell's endings and arrangement. Our DFT code then relaxed all but the semiconductor's middle in r²SCAN (PAW, 480 eV). A barrier joins r²SCAN's Fermi level to the bulk's HSE06 band edges through the electrostatic potential in that middle, with spin–orbit coupling in the valence edge. It and the interface energy are means of the cell's two interfaces. The interface energy is against the bulk semiconductor and the strained contact, whose strain energy is the learned potential's, at the chemical potentials given, which are in the middle of any range that is left free, and against the pure element for any added atoms. That with no reservoir has each cell at the potentials that favour it least, of those that the two crystals allow. A relaxation has settled once its forces are under 0.12 eV/Å and the next step promises under 0.03 eV, or once they are under 0.35 eV/Å and two steps have gained under 0.03 eV.", "check_against_measurements": {"summary": "This method failed its comparison with measurements on such contacts. Against 47 published barriers of cleanly laid contacts on III–V crystals, nearly all pure metals and two on an antimony-covered face, it was 0.30 eV off (root mean square), and 0.19 eV too low on average. The difference between two contacts on one crystal was 0.22 eV off, which is worse than the 0.17 eV of predicting none, though the difference between two semiconductors under one metal did beat that. These compounds, the ordered alloys and interface energies are unchecked. So these values are this method's, and aren't known to be a real contact's.", "properties": {}}, "notes": ["every interface is clean and at 0 K; the search lets the outer 3 to 4 Å of each crystal mix, which for a reactive metal can take up most or all of the contact, as that may be only 11 Å thick", "the search is short and can miss the lowest arrangement, and the barriers have no image lowering or band bending", "the k-mesh is shifted to leave out the zone's centre, so states at a band's very edge aren't sampled; a negative barrier means that the Fermi level lies in the band, and its size is rough", "VASP supplied the band edges' small steps from the k-mesh to the true extrema, and the spin–orbit shift", "the comparison with measurements above has no II–VI crystal; in a separate one, electron barriers on ZnS, ZnTe and CdTe were nearly 0.4 eV too low"], "caution": "Some of these results are doubtful; see the notes after them.", "electron_barrier_eV": -0.38, "hole_barrier_eV": 1.79, "hse06_band_gap_eV": 1.41, "interface_energy_J_per_m2": -1.9, "interface_energy_with_no_reservoir_J_per_m2": -1.31, "values_are": "means over the cells", "cells_without_a_result": 0, "barrier_standard_error_eV": 0.31, "barrier_standard_error_is": "from the difference between a cell's two interfaces", "chemical_potentials_against_the_elements_eV": {"Cd": -0.76, "Se": -0.76, "La": -0.34, "Ni": -0.23}, "cells": [{"contact_face": "(001)", "contact_strains_percent": [3.6, -6.7], "area_angstrom2": 92.4, "formula": "Cd37La28Ni36Se44", "electron_barrier_eV": -0.38, "hole_barrier_eV": 1.79, "interface_energy_J_per_m2": -1.9, "rough_electron_barriers_at_the_semiconductors_upper_and_lower_faces_from_the_field_in_its_middle_eV": [-0.07, -0.69], "depth_of_the_deepest_atom_whose_bonding_differs_from_the_bulks_angstrom": 4.9, "k_mesh": [4, 2, 1], "largest_force_eV_per_angstrom": 0.051, "relaxation_settled": true, "thickest_mixed_layer_angstrom": 3.8, "contact_atoms": 64, "contact_atoms_over_3.6_angstrom_from_the_semiconductors": 29, "structure_from_the_learned_potential": {"lattice_angstrom": [[4.346, 7.089, 0.0], [-8.692, 7.089, 0.0], [-1.289, -1.615, 38.755]], "species": ["Ni", "Ni", "Ni", "Ni", "Ni", "Ni", "Ni", "Ni", "Ni", "La", "La", "Se", "Se", "Ni", "La", "Ni", "Cd", "La", "Ni", "Se", "Se", "Se", "Cd", "La", "La", "La", "Se", "Cd", "La", "Cd", "Se", "Se", "Cd", "Cd", "Se", "Cd", "Se", "Cd", "Se", "Cd", "Se", "Cd", "Se", "Cd", "Se", "Cd", "Se", "Cd", "Se", "Cd", "Se", "Cd", "Se", "Cd", "Se", "Cd", "Se", "Cd", "Se", "Cd", "Se", "Cd", "Se", "Cd", "Se", "Cd", "Se", "Cd", "Se", "Cd", "Se", "Cd", "Se", "Cd", "Se", "Cd", "Se", "Cd", "Se", "Cd", "Se", "Cd", "Se", "Se", "Cd", "Cd", "Se", "Cd", "Se", "Cd", "Se", "Cd", "Cd", "Se", "La", "Se", "Se", "La", "Se", "La", "La", "Cd", "Se", "Se", "Se", "Ni", "La", "Ni", "Ni", "Ni", "Ni", "Ni", "Ni", "La", "Ni", "La", "La", "Ni", "Ni", "Ni", "Ni", "La", "La", "La", "La", "Ni", "Ni", "Ni", "Ni", "Ni", "Ni", "Ni", "Ni", "La", "La", "La", "La", "Ni", "Ni", "Ni", "Ni", "La", "La", "La", "La"], "cartesian_positions_angstrom": [[-7.408, 7.779, -15.86], [1.259, 6.06, -15.824], [-0.801, 4.989, -15.832], [-3.041, 4.22, -15.632], [-5.184, 8.505, -15.642], [-0.909, 10.548, -15.725], [-3.088, 9.679, -15.467], [3.456, 6.858, -15.576], [-5.113, 5.975, -15.731], [-0.986, 2.505, -14.439], [-5.395, 11.525, -13.914], [-3.904, 8.266, -13.652], [-2.381, 11.362, -13.753], [1.684, 7.2, -13.858], [-0.702, 8.734, -13.503], [0.541, 5.076, -13.78], [-1.996, 5.478, -13.405], [-6.793, 7.29, -13.421], [-4.491, 4.75, -13.698], [1.082, 3.178, -12.298], [1.956, 8.623, -11.989], [-4.584, 13.138, -11.394], [-3.538, 3.906, -11.377], [-3.7, 7.022, -11.008], [0.939, 5.996, -11.029], [-2.48, 11.176, -10.657], [-1.21, 8.305, -10.4], [-5.385, 9.554, -10.259], [-0.178, 1.687, -9.962], [-6.28, 7.121, -8.693], [-2.086, 4.447, -8.594], [1.933, 4.179, -8.438], [2.038, 7.177, -8.289], [-1.924, 7.108, -7.885], [-2.212, 11.629, -7.82], [0.166, 10.82, -6.945], [0.106, 8.154, -6.721], [-4.53, 10.604, -6.889], [-4.258, 7.913, -6.98], [-0.102, 3.534, -6.809], [0.102, 0.857, -7.025], [0.0, 7.088, -4.391], [0.0, 4.424, -4.391], [-4.346, 7.088, -4.391], [-4.346, 4.424, -4.391], [-4.346, 14.177, -4.391], [-4.346, 11.513, -4.391], [-2.173, 3.544, -3.136], [2.173, 7.968, -3.136], [-2.173, 10.633, -3.136], [-2.173, 7.968, -3.136], [-6.519, 10.633, -3.136], [-6.519, 7.968, -3.136], [2.173, 7.088, -0.627], [2.173, 4.424, -0.627], [-2.173, 7.088, -0.627], [-2.173, 4.424, -0.627], [-6.519, 7.088, -0.627], [-2.173, 11.513, -0.627], [0.0, 3.544, 0.627], [0.0, 0.879, 0.627], [0.0, 10.633, 0.627], [0.0, 7.968, 0.627], [-4.346, 10.633, 0.627], [-4.346, 7.968, 0.627], [-4.346, 14.177, 3.136], [-4.346, 11.513, 3.136], [0.0, 7.088, 3.136], [0.0, 4.424, 3.136], [-4.346, 7.088, 3.136], [-4.346, 4.424, 3.136], [-6.519, 10.633, 4.391], [-6.519, 7.968, 4.391], [-2.173, 3.544, 4.391], [2.173, 7.968, 4.391], [-2.173, 10.633, 4.391], [-2.173, 7.968, 4.391], [-6.586, 7.0, 6.863], [-2.394, 11.448, 6.923], [2.242, 6.962, 6.813], [2.391, 4.338, 6.893], [-2.343, 7.169, 6.938], [-2.187, 4.499, 6.914], [0.017, 8.094, 7.78], [0.082, 3.591, 7.88], [-4.456, 3.671, 7.993], [-0.039, 0.951, 8.129], [-4.511, 10.495, 8.742], [-4.53, 7.787, 8.419], [0.506, 7.015, 10.025], [0.986, 4.493, 10.271], [-4.14, 14.365, 10.629], [-2.98, 11.689, 10.671], [-4.702, 4.172, 10.624], [-4.724, 7.142, 11.366], [-1.86, 6.736, 11.364], [2.15, 8.2, 11.874], [-1.163, 3.951, 12.296], [-7.278, 9.087, 12.565], [-5.713, 11.598, 12.498], [-0.712, 9.059, 12.766], [-7.361, 6.356, 13.251], [-3.727, 9.167, 13.487], [0.55, 5.821, 14.034], [-3.727, 4.428, 14.025], [-4.36, 10.61, 15.189], [2.594, 7.923, 15.047], [-4.448, 7.845, 15.417], [-4.293, 13.113, 15.44], [-2.278, 9.052, 15.374], [-0.006, 9.543, 15.324], [2.361, 4.895, 15.248], [0.057, 4.02, 15.362], [-6.734, 9.101, 15.608], [-2.123, 3.393, 15.36], [-2.112, 6.283, 15.908], [-1.824, 11.938, 15.873], [-0.736, 8.178, 17.134], [-0.666, 2.747, 17.186], [-4.963, 11.593, 17.222], [-4.879, 6.558, 17.376], [1.067, 5.272, 17.648], [-3.519, 9.034, 17.915], [-8.06, 6.987, 18.06], [-3.507, 3.177, 17.79], [0.719, 2.578, 19.082], [-3.617, 5.994, 19.329], [-3.712, 11.597, 19.243], [0.63, 7.822, 19.196], [-5.848, 10.55, 19.17], [-1.597, 7.115, 19.131], [-5.81, 5.149, 19.071], [-1.503, 1.584, 19.162], [-5.627, 7.762, 20.372], [-1.381, 4.318, 20.084], [-1.211, 9.918, 20.474], [2.718, 6.128, 20.548], [1.408, 3.874, 21.092], [-2.974, 7.61, 21.132], [-2.777, 12.788, 21.094], [1.477, 9.045, 21.166], [-0.361, 6.961, 21.95], [-4.438, 10.527, 21.937], [0.129, 1.704, 21.82], [-4.015, 5.348, 22.383]]}, "structure_relaxed_in_r2scan": {"lattice_angstrom": [[4.346, 7.089, 0.0], [-8.692, 7.089, 0.0], [-1.311, -1.582, 38.918]], "species": ["Ni", "Ni", "Ni", "Ni", "Ni", "Ni", "Ni", "Ni", "Ni", "La", "La", "Se", "Se", "Ni", "La", "Ni", "Cd", "La", "Ni", "Se", "Se", "Se", "Cd", "La", "La", "La", "Se", "Cd", "La", "Cd", "Se", "Se", "Cd", "Cd", "Se", "Cd", "Se", "Cd", "Se", "Cd", "Se", "Cd", "Se", "Cd", "Se", "Cd", "Se", "Cd", "Se", "Cd", "Se", "Cd", "Se", "Cd", "Se", "Cd", "Se", "Cd", "Se", "Cd", "Se", "Cd", "Se", "Cd", "Se", "Cd", "Se", "Cd", "Se", "Cd", "Se", "Cd", "Se", "Cd", "Se", "Cd", "Se", "Cd", "Se", "Cd", "Se", "Cd", "Se", "Se", "Cd", "Cd", "Se", "Cd", "Se", "Cd", "Se", "Cd", "Cd", "Se", "La", "Se", "Se", "La", "Se", "La", "La", "Cd", "Se", "Se", "Se", "Ni", "La", "Ni", "Ni", "Ni", "Ni", "Ni", "Ni", "La", "Ni", "La", "La", "Ni", "Ni", "Ni", "Ni", "La", "La", "La", "La", "Ni", "Ni", "Ni", "Ni", "Ni", "Ni", "Ni", "Ni", "La", "La", "La", "La", "Ni", "Ni", "Ni", "Ni", "La", "La", "La", "La"], "cartesian_positions_angstrom": [[-7.374, 7.721, -15.842], [1.261, 6.054, -15.794], [-0.834, 5.009, -15.822], [-3.058, 4.187, -15.691], [-5.167, 8.458, -15.683], [-0.916, 10.442, -15.818], [-3.179, 9.742, -15.558], [3.446, 6.904, -15.618], [-5.14, 5.882, -15.712], [-0.992, 2.565, -14.385], [-5.43, 11.677, -13.944], [-3.781, 8.038, -13.698], [-2.464, 11.33, -13.746], [1.739, 7.251, -13.847], [-0.693, 8.634, -13.576], [0.446, 5.179, -13.752], [-2.121, 5.438, -13.421], [-6.768, 7.318, -13.417], [-4.549, 4.513, -13.76], [1.13, 3.212, -12.26], [1.952, 8.642, -11.951], [-4.585, 13.169, -11.318], [-3.58, 3.873, -11.357], [-3.762, 6.992, -10.97], [0.942, 6.027, -10.97], [-2.461, 11.191, -10.693], [-1.269, 8.299, -10.401], [-5.396, 9.634, -10.258], [-0.217, 1.749, -9.946], [-6.317, 7.172, -8.658], [-2.067, 4.448, -8.517], [1.971, 4.18, -8.417], [2.101, 7.156, -8.243], [-1.895, 7.126, -7.894], [-2.211, 11.658, -7.83], [0.142, 10.81, -6.972], [0.151, 8.149, -6.712], [-4.48, 10.587, -6.917], [-4.243, 7.905, -6.97], [-0.097, 3.541, -6.826], [0.17, 0.875, -6.99], [0.0, 7.088, -4.391], [0.0, 4.424, -4.391], [-4.346, 7.088, -4.391], [-4.346, 4.424, -4.391], [-4.346, 14.177, -4.391], [-4.346, 11.513, -4.391], [-2.173, 3.544, -3.136], [2.173, 7.968, -3.136], [-2.173, 10.633, -3.136], [-2.173, 7.968, -3.136], [-6.519, 10.633, -3.136], [-6.519, 7.968, -3.136], [2.173, 7.088, -0.627], [2.173, 4.424, -0.627], [-2.173, 7.088, -0.627], [-2.173, 4.424, -0.627], [-6.519, 7.088, -0.627], [-2.173, 11.513, -0.627], [0.0, 3.544, 0.627], [0.0, 0.879, 0.627], [0.0, 10.633, 0.627], [0.0, 7.968, 0.627], [-4.346, 10.633, 0.627], [-4.346, 7.968, 0.627], [-4.346, 14.177, 3.136], [-4.346, 11.513, 3.136], [0.0, 7.088, 3.136], [0.0, 4.424, 3.136], [-4.346, 7.088, 3.136], [-4.346, 4.424, 3.136], [-6.519, 10.633, 4.391], [-6.519, 7.968, 4.391], [-2.173, 3.544, 4.391], [2.173, 7.968, 4.391], [-2.173, 10.633, 4.391], [-2.173, 7.968, 4.391], [-6.578, 7.036, 6.889], [-2.308, 11.472, 6.898], [2.224, 6.981, 6.834], [2.477, 4.368, 6.865], [-2.315, 7.178, 6.937], [-2.109, 4.519, 6.869], [0.015, 8.086, 7.846], [0.168, 3.601, 7.846], [-4.363, 3.668, 7.948], [-0.044, 0.981, 8.077], [-4.284, 10.608, 8.733], [-4.479, 7.897, 8.324], [0.377, 7.015, 10.155], [0.985, 4.505, 10.231], [-4.294, 14.22, 10.57], [-2.861, 11.707, 10.886], [-4.47, 4.368, 10.494], [-4.747, 7.254, 11.247], [-1.88, 6.814, 11.607], [2.038, 8.202, 11.92], [-1.187, 3.893, 12.201], [-7.233, 8.996, 12.39], [-5.646, 11.534, 12.461], [-0.937, 9.427, 12.607], [-7.334, 6.331, 13.295], [-3.857, 9.055, 13.636], [0.591, 5.583, 13.944], [-3.656, 4.359, 14.081], [-4.379, 10.569, 15.304], [2.387, 7.787, 15.084], [-4.508, 7.76, 15.523], [-4.33, 13.036, 15.421], [-2.3, 9.082, 15.413], [-0.02, 9.51, 15.308], [2.331, 4.837, 15.354], [0.05, 3.985, 15.479], [-6.792, 9.116, 15.475], [-2.089, 3.286, 15.416], [-2.013, 6.362, 15.819], [-1.808, 11.916, 15.942], [-0.735, 8.217, 17.169], [-0.654, 2.64, 17.272], [-4.996, 11.615, 17.314], [-4.83, 6.4, 17.444], [0.96, 5.106, 17.85], [-3.608, 8.97, 17.939], [-8.056, 6.962, 18.004], [-3.437, 3.148, 17.831], [0.729, 2.542, 19.244], [-3.565, 6.001, 19.396], [-3.682, 11.606, 19.297], [0.647, 7.834, 19.233], [-5.831, 10.606, 19.33], [-1.59, 7.175, 19.184], [-5.765, 5.146, 19.236], [-1.454, 1.576, 19.339], [-5.7, 7.772, 20.485], [-1.47, 4.26, 20.295], [-1.292, 9.845, 20.509], [2.815, 6.149, 20.616], [1.34, 3.984, 21.209], [-3.01, 7.572, 21.189], [-2.785, 12.741, 21.216], [1.442, 9.077, 21.282], [-0.308, 6.987, 22.026], [-4.457, 10.529, 22.06], [0.148, 1.755, 22.044], [-4.125, 5.344, 22.427]]}}], "notes_on_the_results": {"notes": ["in cell 1 the two interfaces together are rich in the semiconductor's anions, as the search could choose among a face's endings and add atoms; a real contact with fewer to draw on could have another barrier", "at electron barriers under 0.16 eV the Fermi level is inside r²SCAN's own conduction band, whose electrons may hold the barrier up", "in its cell the two crystals have mixed, so the interface isn't abrupt: the barrier there is that of the mixed layer found, and not of the contact's own crystal and face, and the interface energy includes the heat of that reaction, as far as this thin cell and short search let it go", "the search could add or remove atoms at the chemical potentials given, as if from a reservoir, and the interface energy includes what that gained; had the two crystals been their only source, with pure elements left over, the same cells would give −1.31 J/m², or less if those elements reacted in turn", "the calculated gap is 0.2 to 0.4 eV narrower than the measured one"]}, "run_times": ["structure search with the learned potential PET-MAD (145 atoms): 825 s on 16 vCPUs (Intel Xeon).", "r²SCAN relaxation in our DFT code (145 atoms): 610 s on 16 vCPUs (AMD EPYC).", "r²SCAN single point in our DFT code (145 atoms): 298 s on 60 vCPUs (AMD EPYC)."]}